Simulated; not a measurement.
{"material": "amorphous Zr₇₁Ta₂₉ oxide", "family": "optical oxide films and glasses", "design": {"base": "Zr", "second": "Ta", "second_percent": 29, "third": null, "third_percent": 0, "fourth": null, "fourth_percent": 0}, "nominal_atomic_percent": {"O": 68.2, "Ta": 9.22, "Zr": 22.58}, "method": "One cell of this glass, which learned potentials quenched from the melt and DFT then relaxed. One cell's values scatter about the glass's. Springs kept the hot anions from pairing. So fast a quench leaves more disorder than a real glass has, and the composition may really crystallise or unmix. VASP then calculated the cells in r²SCAN+rVV10 at one k-point, without spin. A cell counts as relaxed if no force is over 0.15 eV/Å. A learned potential proposes how the ions follow a strain or a field, and directions in which it slides are pinned. That can leave one cell's modulus a fifth too high. The moduli are Voigt's averages, an upper bound. Neighbours are counted within 1.32 times the cation's usual distance to its three nearest anions, and their means are over the cations. The mean bond length averages each kind of bond's median. The formation energy is from the elements' crystals and molecules, whose runs had their own cutoff and k-meshes, with no correction. The electrons' responses are plain r²SCAN's. The spectrum is of independent electrons on a finer mesh, with the empty bands raised by HSE06's shift. Tauc's line is fitted where α is 30,000 to 200,000 per cm, and no gap is given where it ends well below the cells' lowest transitions. The index is at 633 nm, from ε∞ in a finite field, with that spectrum's dispersion.", "check_against_measurements": {"summary": "Against measurements on dense films and bulk glasses of oxides and oxynitrides, this method's mean error, and its root-mean-square error in a change, were: density 1% low and 5% (45 cases); Young's modulus 18% low and 21% (29 cases); index 1% high and 3% (34 cases); dielectric constant κ 3% low and 37% (76 cases); Tauc gap 13% low and 23% (31 cases, and 1 with no value). Over amorphous materials of all sorts, they were 1% high and 2% for 50 bond lengths, and 1% high and 13% for 53 coordination numbers. No formation energy or thermal conductivity was compared.", "properties": {"density": {"bar": "met", "least_change_taken_as_resolved": "12%"}, "Young's modulus": {"bar": "missed, with an error in a change of 21% (23% among films), against a bar of 11% and 64% for predicting no change", "least_change_taken_as_resolved": "26%"}, "refractive index": {"bar": "missed, with an error in a change of 4.1% among films, against a bar of 3.5% and 19% for predicting no change", "least_change_taken_as_resolved": "7%"}, "dielectric constant κ": {"bar": "missed, with an error in a change of 37% (45% among films), against a bar of 15% and 90% for predicting no change", "least_change_taken_as_resolved": "57%"}, "Tauc gap": {"bar": "missed, with an error in a change of 23%, against a bar of 9% and 39% for predicting no change", "least_change_taken_as_resolved": "26%"}, "mean bond length": {"bar": "missed, with an error in a change of 2.7% among films, against a bar of 2% and 22% for predicting no change", "least_change_taken_as_resolved": "4%"}, "mean coordination number": {"bar": "missed, with an error in a change of 13% (15% among films), against a bar of 10% and 69% for predicting no change", "least_change_taken_as_resolved": "17%"}}}, "known_limit": "In the comparison with measurements, five of nine films with much La or Zr had a calculated κ of 1.6 to 1.8 times the measured one, though two of LaLuO₃ had a third too little. So a rise in κ that comes from adding either may not be real.", "atoms_in_the_cell": {"O": 66, "Ta": 8, "Zr": 23}, "density_g_per_cm3": 6.412, "youngs_modulus_gpa": 143.513, "mean_coordination": 6.548, "mean_bond_length_angstrom": 2.115, "formation_energy_ev_per_atom": -3.49, "bulk_modulus_gpa": 142.615, "shear_modulus_gpa": 53.86, "failures": [], "structure_from_the_learned_potential": {"cubic_cell_side_angstrom": 10.663, "positions_angstrom": {"O": [[5.998, 7.75, 8.609], [0.226, 7.448, 10.183], [4.336, 1.909, 9.596], [6.954, 3.021, 4.679], [1.606, 8.748, 1.183], [9.578, 2.372, 4.321], [9.244, 8.462, 1.524], [4.893, 1.55, 4.014], [9.14, 9.357, 4.36], [5.548, 10.553, 8.608], [10.261, 0.589, 2.567], [2.908, 0.408, 2.382], [10.151, 0.515, 6.413], [8.731, 7.194, 8.76], [0.067, 7.214, 3.605], [9.751, 5.63, 1.095], [1.616, 0.107, 8.606], [1.697, 5.579, 1.199], [0.076, 8.886, 8.336], [3.482, 7.118, 2.81], [6.883, 0.276, 6.062], [4.751, 5.061, 3.994], [4.55, 5.773, 8.998], [2.595, 2.826, 2.783], [9.095, 5.765, 6.634], [5.61, 6.223, 6.264], [1.454, 2.512, 5.177], [3.277, 10.539, 0.006], [4.589, 3.786, 6.815], [1.955, 4.26, 9.226], [7.287, 7.065, 0.478], [2.661, 2.41, 7.711], [1.211, 5.212, 6.637], [7.28, 1.993, 9.164], [1.932, 5.0, 3.762], [5.086, 5.704, 1.043], [1.302, 10.473, 4.509], [7.033, 3.875, 2.029], [7.655, 5.466, 4.647], [7.259, 4.135, 6.912], [3.617, 3.636, 0.562], [0.02, 7.564, 6.081], [5.446, 8.598, 1.298], [7.756, 7.934, 6.434], [3.622, 7.889, 10.499], [0.008, 3.237, 1.981], [5.219, 1.517, 1.313], [7.865, 1.329, 1.239], [8.51, 10.088, 8.418], [7.363, 4.916, 9.396], [3.866, 0.494, 6.002], [9.166, 3.366, 0.02], [5.312, 8.844, 5.987], [6.8, 10.601, 3.332], [1.372, 2.119, 0.298], [10.328, 2.013, 8.813], [2.054, 7.091, 8.34], [10.303, 4.76, 8.873], [10.183, 10.465, 10.351], [3.208, 7.184, 5.644], [4.398, 9.327, 3.706], [3.425, 9.141, 8.134], [10.198, 4.837, 4.463], [6.878, 7.698, 3.632], [9.629, 3.19, 6.811], [7.343, 9.732, 0.102]], "Ta": [[0.701, 3.496, 3.687], [3.136, 1.687, 0.877], [5.493, 10.537, 4.883], [10.366, 0.144, 8.22], [8.675, 3.921, 5.319], [5.718, 4.388, 5.517], [5.365, 7.106, 10.544], [10.16, 0.23, 4.445]], "Zr": [[8.886, 7.24, 4.95], [3.583, 0.54, 8.115], [0.321, 7.24, 1.626], [4.904, 7.361, 4.336], [9.035, 8.691, 10.089], [7.884, 5.044, 0.718], [2.803, 1.22, 4.3], [8.569, 3.351, 8.639], [0.95, 3.436, 7.528], [3.434, 4.984, 2.172], [0.512, 4.279, 0.117], [6.844, 9.485, 7.451], [3.495, 9.118, 1.769], [6.299, 0.802, 10.316], [10.658, 6.701, 7.978], [7.32, 6.204, 7.654], [3.959, 7.325, 7.585], [7.351, 8.967, 2.142], [3.84, 3.799, 8.952], [1.862, 8.816, 9.626], [1.396, 6.508, 5.052], [9.89, 1.45, 0.85], [6.615, 2.054, 2.7]]}}, "structure_relaxed_by_dft": {"cubic_cell_side_angstrom": 10.602, "positions_angstrom": {"O": [[5.981, 7.711, 8.566], [0.224, 7.341, 10.107], [4.371, 1.944, 9.558], [6.896, 2.969, 4.691], [1.612, 8.718, 1.13], [9.494, 2.327, 4.27], [9.244, 8.433, 1.529], [4.836, 1.587, 4.03], [9.027, 9.296, 4.216], [5.517, 10.484, 8.583], [10.278, 0.595, 2.524], [2.883, 0.408, 2.359], [10.055, 0.463, 6.353], [8.677, 7.115, 8.672], [0.063, 7.179, 3.582], [9.689, 5.606, 1.116], [1.594, 0.084, 8.572], [1.705, 5.565, 1.178], [0.077, 8.799, 8.272], [3.459, 7.104, 2.77], [6.841, 0.316, 6.075], [4.703, 5.041, 3.947], [4.553, 5.754, 8.953], [2.554, 2.801, 2.759], [9.022, 5.681, 6.561], [5.546, 6.198, 6.228], [1.41, 2.473, 5.144], [3.332, 10.527, 10.58], [4.522, 3.804, 6.796], [1.934, 4.267, 9.154], [7.333, 7.076, 0.419], [2.643, 2.38, 7.689], [1.18, 5.164, 6.561], [7.289, 1.909, 9.132], [1.905, 4.987, 3.732], [5.169, 5.68, 1.046], [1.281, 10.354, 4.494], [7.034, 3.855, 2.075], [7.496, 5.409, 4.667], [7.183, 4.081, 6.895], [3.607, 3.662, 0.559], [10.589, 7.525, 6.036], [5.463, 8.553, 1.337], [7.712, 7.883, 6.37], [3.636, 7.862, 10.45], [0.009, 3.222, 1.942], [5.188, 1.548, 1.341], [7.837, 1.27, 1.288], [8.459, 9.987, 8.39], [7.292, 4.879, 9.34], [3.823, 0.487, 6.001], [9.084, 3.359, 0.024], [5.285, 8.799, 5.968], [6.754, 10.58, 3.382], [1.379, 2.127, 0.26], [10.265, 1.985, 8.772], [2.05, 7.015, 8.28], [10.215, 4.706, 8.801], [10.121, 10.371, 10.287], [3.2, 7.165, 5.593], [4.372, 9.303, 3.699], [3.41, 9.085, 8.09], [10.066, 4.814, 4.371], [6.867, 7.654, 3.599], [9.556, 3.126, 6.756], [7.308, 9.667, 0.125]], "Ta": [[0.694, 3.483, 3.642], [3.129, 1.722, 0.887], [5.441, 10.507, 4.906], [10.288, 0.117, 8.176], [8.605, 3.872, 5.288], [5.661, 4.361, 5.47], [5.392, 7.115, 10.494], [10.085, 0.218, 4.387]], "Zr": [[8.802, 7.163, 4.879], [3.559, 0.543, 8.136], [0.346, 7.209, 1.614], [4.891, 7.34, 4.302], [8.96, 8.578, 10.039], [7.819, 5.029, 0.728], [2.765, 1.178, 4.291], [8.49, 3.321, 8.575], [0.936, 3.397, 7.475], [3.441, 5.005, 2.149], [0.506, 4.283, 0.1], [6.808, 9.419, 7.416], [3.502, 9.091, 1.734], [6.242, 0.78, 10.292], [10.593, 6.638, 7.919], [7.26, 6.145, 7.594], [3.942, 7.282, 7.535], [7.4, 9.003, 2.183], [3.832, 3.81, 8.9], [1.842, 8.743, 9.55], [1.391, 6.502, 5.021], [9.834, 1.444, 0.803], [6.585, 2.047, 2.729]]}}, "run_times": ["melt and quench on the learned potential PET-MAD-S 1.6 (with VASP's single points, to correct its pressure), 6 runs (97 to 104 atoms): 4,891 to 10,771 s each on 4 vCPUs (AMD EPYC).", "r²SCAN+rVV10 relaxation in VASP, 6 runs (97 to 104 atoms): 375 to 1,068 s each on 16 vCPUs (AMD EPYC, Intel Xeon).", "r²SCAN response to a field in VASP, 4 runs (97 to 104 atoms): 1,674 to 2,140 s each on 16 vCPUs (AMD EPYC).", "r²SCAN+rVV10 force constants in VASP, 4 runs (97 to 104 atoms): 535 to 823 s each on 16 vCPUs (AMD EPYC, Intel Xeon).", "r²SCAN+rVV10 elastic constants in VASP, 6 runs (97 to 104 atoms): 705 to 1,504 s each on 16 vCPUs (AMD EPYC).", "HSE06 levels in VASP, 4 runs (97 to 104 atoms): 216 to 280 s each on 16 vCPUs (AMD EPYC, Intel Xeon).", "r²SCAN optical spectrum in VASP, 4 runs (97 to 104 atoms): 777 to 1,020 s each on 16 vCPUs (AMD EPYC)."]}